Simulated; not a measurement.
{"formula": "Na3CeAc2Se6", "space_group": "C2/m", "property": "band gap", "method": {"name": "HSE06, without phonons or spin–orbit coupling", "program": "dft", "known_error": "We have no test on such magnets, and in our tests on 44 magnetic insulators of 3d metals HSE06 missed the measured gap by 0.7 eV on average."}, "notes": ["Whether the gap is direct is judged in the zone of the magnetic cell, which is twice as large as the crystal's primitive cell and folds its bands.", "Spin–orbit coupling, which is left out, splits a partly filled f shell, and may change this gap markedly.", "The remaining notes are on the crystal's structure and ground state.", "r²SCAN leaves the 4f electron of trivalent Ce at the Fermi level, which can make an insulator a metal. A partly filled 4f shell has several states in r²SCAN, and a calculation can end in one that is up to 0.1 eV per atom above the lowest.", "r²SCAN+rVV10 can choose the wrong magnetic order, or give one to a crystal that really has none."], "caution": "The crystal's structure or ground state is in some doubt; see the notes after the results.", "values": {"band_gap_eV": 3.01, "gap_type": "indirect", "least_direct_gap_eV": 3.19, "band_gap_with_spin_orbit_eV": null}, "structure": {"cell": {"a": 18.769, "b": 4.423, "c": 8.568, "beta": 100.43}, "sites": [["Na", "2a", 0, 0, 0], ["Na", "4i", 0.335, 0, 0.6676], ["Ce", "2c", 0, 0, 0.5], ["Ac", "4i", 0.3342, 0, 0.1707], ["Se", "4i", 0.1625, 0, 0.5768], ["Se", "4i", 0.1662, 0, 0.0828], ["Se", "4i", 0.5007, 0, 0.2622]], "relaxed_in": "r²SCAN+rVV10", "starting_structure": "a calculated one from the Alexandria database"}, "ground_state": {"method": "r²SCAN+rVV10", "program": "dft", "energy_above_hull_meV_per_atom": 5, "band_gap_eV": 1.08, "band_gap_with_spin_orbit_eV": 1.02, "magnetic_order": "antiferromagnetic", "kind_of_order_is_decided_in_this_method": false}, "notes_on_the_results": {"notes": ["HSE06 with spin–orbit coupling isn't set up here for magnets. The change that the coupling makes in r²SCAN+rVV10 would leave a gap of 2.95 eV, but what it does to this partly filled shell there needn't hold in HSE06.", "The remaining notes are on the crystal's structure and ground state.", "The magnetic order is undecided, since the lowest states are too close to rank with confidence.", "The gap depends on the order: in r²SCAN+rVV10 and on the same k-points, another state, with a net moment of 1.0 μB per formula unit, has a gap that is 0.07 eV narrower."]}, "run_times": {"this_property": ["HSE06 single point with band energies (24 atoms, 8 k-points, bands at 3 k-points, spin-polarised): 15 min on 32 vCPUs (Intel Xeon)."]}}